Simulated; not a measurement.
{"formula": "Cu3Ta8S24", "space_group": "Pm", "property": "plasma frequency and Fermi velocity", "method": {"name": "r²SCAN", "program": "The DFT code and BoltzTraP2 26.3.1", "known_error": "In our tests on 28 metals, its plasma frequencies missed the measured ones by 13% in the median and were mostly too high, most of all in the magnets Fe and FeSn, at 1.7 and 2.6 times the measured."}, "notes": ["BoltzTraP2 interpolated the bands from 220 irreducible k-points. The sums over the Fermi surface are at 300 K, without spin–orbit coupling. The plasma frequency is Drude's, unscreened. All electrons are taken to have one mean free path λ, which isn't calculated. Correlations that make electrons heavier are left out."], "caution": "Some of these results are doubtful; see the notes after them.", "structure": {"cell": {"a": 9.65, "b": 3.426, "c": 21.645, "beta": 90.63}, "sites": [["Cu", "1a", 0, 0, 0], ["Cu", "1a", 0.501, 0, 0.0398], ["Cu", "1b", 0.1463, 0.5, 0.4996], ["Ta", "1a", 0.1513, 0, 0.8123], ["Ta", "1a", 0.2699, 0, 0.5864], ["Ta", "1a", 0.6619, 0, 0.2282], ["Ta", "1a", 0.7732, 0, 0.4564], ["Ta", "1b", 0.3718, 0.5, 0.9541], ["Ta", "1b", 0.4804, 0.5, 0.728], ["Ta", "1b", 0.8748, 0.5, 0.0856], ["Ta", "1b", 0.993, 0.5, 0.3116], ["S", "1a", 0.05, 0, 0.1026], ["S", "1a", 0.1288, 0, 0.2494], ["S", "1a", 0.1756, 0, 0.342], ["S", "1a", 0.1828, 0, 0.9337], ["S", "1a", 0.298, 0, 0.4821], ["S", "1a", 0.2945, 0, 0.712], ["S", "1a", 0.5462, 0, 0.9372], ["S", "1a", 0.6186, 0, 0.7903], ["S", "1a", 0.6617, 0, 0.6976], ["S", "1a", 0.6871, 0, 0.1062], ["S", "1a", 0.7936, 0, 0.556], ["S", "1a", 0.8094, 0, 0.3277], ["S", "1b", 0.015, 0.5, 0.7493], ["S", "1b", 0.0955, 0.5, 0.602], ["S", "1b", 0.3367, 0.5, 0.8301], ["S", "1b", 0.3504, 0.5, 0.059], ["S", "1b", 0.4526, 0.5, 0.609], ["S", "1b", 0.4791, 0.5, 0.1988], ["S", "1b", 0.5296, 0.5, 0.2916], ["S", "1b", 0.6084, 0.5, 0.4344], ["S", "1b", 0.846, 0.5, 0.2095], ["S", "1b", 0.8485, 0.5, 0.9807], ["S", "1b", 0.963, 0.5, 0.4322], ["S", "1b", 0.969, 0.5, 0.8415]], "relaxed_in": "r²SCAN", "starting_structure": "a calculated one from the Materials Project"}, "values": {"plasma_frequency_eV": 1.91, "rms_fermi_velocity_1e5_m_per_s": 4.57, "resistivity_times_mean_free_path_1e-16_ohm_m2": 65.4, "lowest_plasma_frequency_eV": 0.02, "highest_plasma_frequency_eV": 3.27, "resistivity_times_mean_free_path_along_best_axis_1e-16_ohm_m2": 22.4, "resistivity_times_mean_free_path_along_worst_axis_1e-16_ohm_m2": null}, "ground_state": {"method": "r²SCAN", "program": "dft", "energy_above_hull_meV_per_atom": 20, "magnetic_order": "none"}, "notes_on_the_results": {"notes": ["The plasma frequency is 3.27 eV along b, 0.51 along a and 0.02 along c, with a root mean square of 1.91. On their own k-mesh, these sums have 0.14 states per eV and atom at the Fermi level.", "The resistivity times λ is 22.4 × 10⁻¹⁶ Ω m² along b, 890 along a and over 100000 along c, with a harmonic mean of 65.4. A product of over 999 isn't given as a value, since it is only rough, and the k-mesh's noise can make it far too low.", "A plasma frequency under 0.2 eV may be mostly the k-mesh's noise.", "Its free electrons move almost only along one direction. Such a metal often opens a gap by a Peierls distortion, which needs a larger cell or less symmetry than the relaxation allows."]}, "run_times": {"this_property": ["r²SCAN single point with band energies, 5 runs (35 atoms, 64 k-points): from 92 s (bands at 83 k-points) to 9.1 min (bands at 320 k-points) on 16 vCPUs (Intel Xeon), summing to 23 min.", "BoltzTraP2, band interpolation and Boltzmann transport, 3 runs (35 atoms, 8 bands): from 2 s (39 irreducible k-points) to 2 s (220 irreducible k-points) on 4 vCPUs (AMD EPYC), summing to 6 s.", "Together these used 6.2 vCPU-hours."]}}